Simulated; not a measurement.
{"formula": "TiSnO4", "space_group": "Cm", "property": "point defect", "of": {"defect": "Sb on Sn's site", "site": ["Sn", "2a", 0.6811, 0, 0.6532]}, "method": {"name": "DD-RSH-CAM supercell at one k-point, with the atoms held where r²SCAN left them after a search in PBEsol, and corrected for its size", "program": "Our DFT code for the hybrid's energies, with VASP 6.6.1 for the search and the defect's orbitals, our DFT code for the band gap and the permittivities, and pydefect 0.10.1 for the correction", "known_error": "Seventeen donors' levels were 0.19 eV from measured ones on average, but the six deeper than 0.1 eV were 0.4 off and the worst 1.7. Those checks against measurement, and any on this hybrid's levels in the notes, took its energies from VASP, and weren't repeated with our DFT code's, which are used here."}, "notes": ["Charges from +1 to −1 were calculated, in a supercell of 90 atoms whose images lie 9.9 Å apart. There, at one mean-value k-point, away from Γ, VASP relaxed twelve defect structures with PBEsol, and then, with r²SCAN, the best at each charge that the defect held. A relaxation stops, often at its first step in the second functional, once it is predicted to gain under 4 meV more in the first or 8 meV in the second, and that gain is counted. One that runs out of steps may have up to 50 meV left. The size correction (after Kumagai and Oba) uses a static permittivity of 19 to 59 by axis. Of three sites it is on the one that is lowest at a charge of +1, by 0.03 and 0.10 eV in PBEsol. Its other charges were started only there, and on another site its levels may differ.", "Only the nearest neighbours are listed, so longer bonds may be left out.", "The remaining notes are on the crystal's structure and ground state.", "The gap in r²SCAN is typically 20 to 30% too narrow, by our tests."], "caution": "Some of these results are doubtful; see the notes after them.", "structure": {"cell": {"a": 9.078, "b": 6.603, "c": 7.346, "beta": 112.33}, "sites": [["Ti", "2a", 0, 0, 0], ["Ti", "2a", 0.02, 0, 0.5073], ["Ti", "2a", 0.3414, 0, 0.8175], ["Sn", "2a", 0.343, 0, 0.317], ["Sn", "2a", 0.6761, 0, 0.1499], ["Sn", "2a", 0.6811, 0, 0.6532], ["O", "2a", 0.1153, 0, 0.7772], ["O", "2a", 0.2446, 0, 0.5303], ["O", "2a", 0.4383, 0, 0.1052], ["O", "2a", 0.5667, 0, 0.8463], ["O", "2a", 0.7909, 0, 0.4534], ["O", "2a", 0.9136, 0, 0.1893], ["O", "4b", 0.0144, 0.297, 0.4802], ["O", "4b", 0.1692, 0.1922, 0.1442], ["O", "4b", 0.351, 0.3019, 0.829]], "relaxed_in": "r²SCAN", "starting_structure": "a calculated one from the Materials Project"}, "values": {"host_band_gap_eV": 4.85, "stable_charges": [1, 0], "transition_levels": [{"charges": "+1/0", "above_valence_band_eV": 3.7, "below_conduction_band_eV": 1.14}]}, "ground_state": {"method": "r²SCAN", "program": "our DFT code", "energy_above_hull_meV_per_atom": 34, "magnetic_order": "none"}, "notes_on_the_results": {"notes": ["VASP then ran DD-RSH-CAM on three of the defect's structures and on the perfect cell, with the atoms held. Those are the states that were stable in r²SCAN or might become so, and the hybrid hasn't tested any other charge. The valence-band top is the perfect cell's highest level, moved by r²SCAN's step from its k-point to the true top, and the gap of 4.8 eV is DD-RSH-CAM's by our DFT code. These values leave out spin–orbit coupling, which hardly changes the ground state's gap. DD-RSH-CAM's share of exact exchange falls from 100% at short range to 20% at long range, which is the inverse of the crystal's electronic permittivity, and is half way between at 0.3 Å. Where a band edge is made of d levels whose shell isn't full, DD-RSH-CAM's gap can be far too wide: by 1 to 3 eV in the monoxides from MnO to NiO (Liu et al., 2020, J. Phys.: Condens. Matter 32, 015502). In our tests it is 0.7 eV too wide in TiO₂, whose shell is empty, and in LiCoO₂, whose cobalt has no moment, it is 6.5 eV where HSE06 gives 4.2. Our DFT code then ran each of VASP's DD-RSH-CAM supercells again, with its own PAW files, starting from VASP's spins, and sought no other spin. The hybrid's energies and forces, the potentials for its size corrections and the perfect cell's levels are all our DFT code's. VASP's runs give only the shapes and heights of the defect's orbitals, which decide whether a state counts, and the atoms' shares of the spin.", "As the Fermi level rises through the gap, the defect's charge goes from +1 to 0. (+1/0) lies 3.70 eV above the valence-band top and 1.14 eV below the conduction-band bottom. No negative state was found to be stable in the gap (though the crossing (0/−1) lies only 0.26 eV inside the conduction band).", "Counting from the valence-band top, the study from r²SCAN's energies, in HSE06's gap of 3.7 eV, has (+1/0) at 3.17 eV; (0/−1) unsettled at 3.58 eV. That puts (+1/0) 0.50 eV below HSE06's conduction-band bottom. That study's energy at a charge of 0 isn't plain r²SCAN's, whose self-interaction tends to spread a carrier. The trapped electron's energy is taken from its orbital, as calculated in the same structure without that carrier. That study's figures are by VASP.", "At a charge of +1, it has 6 O at 1.99 Å, where Sn had 6 O at 2.06 Å. At a charge of 0, with one unpaired electron and 87% of the atoms' spin on one Ti, it has 6 O at 1.97 to 2.02 Å, where Sn had 6 O at 2.06 Å.", "At a charge of 0, DD-RSH-CAM leaves a force of 1.0 eV/Å, net of any in the perfect cell, on an atom, so that state might gain up to some tenths of an eV by relaxing. With self-interaction taken out, the study in r²SCAN traps an electron 0.50 eV from the conduction-band bottom, at a charge of 0. Methods can differ by half an eV or more on such a carrier, even on one structure.", "The remaining notes are on the crystal's structure and ground state.", "Another structure of this formula, one from the Materials Project in space group Cmmm, lies 9 meV per atom below the crystal."]}, "run_times": {"this_property": ["Our DFT code, r²SCAN DFPT permittivity and Born charges with their ground state (18 atoms, 75 k-points, further k-points of its own for the field's response): 32 s on 16 vCPUs (AMD EPYC).", "Our DFT code, RPA@r²SCAN dielectric matrix at one q-point with its ground state (18 atoms, 4 k-points, 850 empty bands, 150 eV screening cutoff): 19 s on 16 vCPUs (AMD EPYC).", "Our DFT code, DD-RSH-CAM single point (18 atoms, 48 k-points): 63 s on 16 vCPUs (AMD EPYC).", "Our DFT code, r²SCAN single point (18 atoms, 48 k-points): 13 s on 4 vCPUs (AMD EPYC).", "Our DFT code, HSE06 single point (18 atoms, 48 k-points): 56 s on 16 vCPUs (AMD EPYC).", "Our DFT code, r²SCAN single point with band energies (18 atoms, 100 k-points, bands at 4 k-points): 22 s on 4 vCPUs (AMD EPYC).", "Our DFT code, r²SCAN DFPT Γ-point phonons, permittivity and Born charges with their ground state (18 atoms, 75 k-points, further k-points of its own for the field's response): 65 s on 16 vCPUs (AMD EPYC).", "pydefect, finite-size charge corrections, 23 runs: 2 to 4 s each on 4 vCPUs, summing to 59 s.", "Our DFT code, DD-RSH-CAM single point of a supercell, 4 runs (90 atoms, 1 k-point): from 4.6 min to 23 min (spin-polarised) on 4 vCPUs (Intel Xeon), summing to 45 min.", "Its runs, timed or not, include those on the perfect crystal, and the semilocal search for the defect's structures."]}}